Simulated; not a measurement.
{"molecule": "BeI", "what": "The cross section and rate for the ionisation of beryllium monoiodide by electrons, with its polarisability, in the gas", "formula": "BeI", "about": "Each species is calculated as one molecule in vacuum, in its lowest form found. Molecules are chosen to fill series, and some have never been made.", "series": ["The ions of MI, in the gas", "The ions of BeX, in the gas"], "method": {"structure": "The lowest form found of the neutral, a doublet, from starts that the learned potential OrbMol-v2 proposed. It was relaxed in ωB97X-D3(BJ), in PySCF.", "cross_section": "The binary-encounter-Bethe (BEB) model of Kim and Rudd (Phys. Rev. A 50, 3954), a formula with no fitted constant, on the binding and kinetic energies of Hartree–Fock orbitals from PySCF 2.15.1. Those are in def2-TZVP. The level with the largest share (98%) of the orbital that ωB97X-D3(BJ)'s ion lacks is moved to ωB97M-V's vertical ionisation energy, as is any that lies above that, and the others keep Hartree–Fock's energies, which are often too deep. The rates depend strongly on those levels, so they're rougher than the peak. It's the total over all the ions that a collision gives, but leaves out excitation followed by autoionisation. Orbitals of like energies are listed together. Atoms beyond Ne have that basis uncontracted, and SBKJC core potentials, after Huo and Kim (Chem. Phys. Lett. 319, 576). Ionisation from those cores is left out.", "on_G₀W₀'s_levels": "The same sum, on ωB97X-D3(BJ)'s orbitals in that basis, with their binding energies from PySCF's G₀W₀ (density-fitted, by analytic continuation), and with no level moved. Each estimates a band of the photoelectron spectrum, without spin–orbit coupling, though beyond about 20 eV a real band often breaks up into satellites. Levels that DFT puts deeper than 40 eV only keep DFT's energies, and are marked so. A level's make-up is Löwdin's, in the free atoms' orbitals. Each spin has levels of its own, which only roughly stand for the ion's multiplets.", "dipole_and_polarisability": "ωB97M-V without its VV10 term, in PySCF, with all electrons in x2c-TZVPPall and diffuse functions. The polarisability is the electronic part alone, from the dipole in small static fields."}, "checks_against_measurements": ["On 13 measured peak cross sections of main-group molecules (etchants, CO2 and halides of Si, Ga, Ge and Sn), BEB on Hartree–Fock's levels is off by a mean of 1.54 Å² (20.6%), and it misses the limits that were set beforehand (20% in values, 50% in their differences, and 85% of those with the right sign). Its mean signed error is -9.8%, and its largest is 3.71 Å². Its differences between related molecules are 38% off, and 10 of the 11 that are clearly not zero have the right sign. On those 13, BEB on G₀W₀'s levels is off by 22.7%, and misses the limits too. On 7 more (alcohols, oxides of nitrogen and C2H2), which are too few to judge, the two are off by 12.5% and 20.6%, or 16.1% and 19.5% with a rough value for SiMe4.", "The rates, and the cross sections away from the peak, aren't checked.", "On 240 measured photoelectron bands up to 20 eV, of 50 small closed-shell molecules with no metal (matched in order), G₀W₀ is off by a mean of 0.24 eV (1.6%) and at most 1.0 eV, which passes the limit of 3% that was set beforehand. On 58 measured first bands of closed shells, many with heavy atoms, G₀W₀ is off by a mean of 0.15 eV (1.3%) and at most 0.5 eV, which passes the limit of 3% that was set beforehand. Radicals' aren't checked.", "On 16 measured polarisabilities (of hydrides, halides, three metallocenes and OsO4), ωB97M-V is off by a mean of 0.31 Å³ (3.6%), which passes the limit of 6% that was set beforehand, as do its trends. It had no case like this one, so this counts as unchecked."], "vertical_ionisation_energy_eV": {"ωB97M-V": 8.18, "PBE0-D3(BJ)": 8.43, "r²SCAN-D4": 8.42, "B2GP-PLYP-D3(BJ)": 8.31, "CCSD(T)": 8.31}, "Hartree–Fock_orbitals_[binding_eV,kinetic_eV,electrons]": [[8.9, 13.9, 1, "moved to the ionisation energy"], [10.5, 12.4, 4], [12.4, 15.1, 1], [12.9, 15.3, 1], [24.3, 10.5, 2], [129.5, 184.3, 2]], "BEB_cross_section_Å²": {"10 eV": 0.31, "12 eV": 1.2, "15 eV": 2.84, "20 eV": 4.88, "30 eV": 6.88, "50 eV": 7.77, "70 eV": 7.48, "100 eV": 6.72, "200 eV": 4.77, "500 eV": 2.58, "1000 eV": 1.51}, "its_peak": {"eV": 50, "Å²": 7.77}, "BEB_rate_coefficient_for_Maxwellian_electrons_m³_per_s": {"kT = 2 eV": {"value": 5.8e-16, "with_the_methods'_highest_and_lowest_ionisation_energies": [5.4e-16, 5.8e-16]}, "kT = 3 eV": {"value": 3.7e-15, "with_the_methods'_highest_and_lowest_ionisation_energies": [3.5e-15, 3.7e-15]}, "kT = 5 eV": {"value": 1.9e-14, "with_the_methods'_highest_and_lowest_ionisation_energies": [1.8e-14, 1.9e-14]}, "kT = 10 eV": {"value": 7.6e-14, "with_the_methods'_highest_and_lowest_ionisation_energies": [7.4e-14, 7.6e-14]}}, "on_G₀W₀'s_levels": {"G₀W₀_levels_[binding_eV,kinetic_eV,electrons,make-up]": [[8.5, 14.5, 1, "65% Be 2s"], [10.4, 12.6, 4, "98% I 5p"], [12.2, 15.6, 1, "81% I 5p"], [12.5, 15.8, 1, "74% I 5p, 20% Be 2s"], [21.3, 10.7, 2, "93% I 5s"], [114.7, 184.0, 2, "100% Be 1s", "DFT's"]], "BEB_cross_section_Å²": {"10 eV": 0.217, "12 eV": 1.12, "15 eV": 2.81, "20 eV": 4.85, "30 eV": 6.99, "50 eV": 7.92, "70 eV": 7.63, "100 eV": 6.86, "200 eV": 4.87, "500 eV": 2.63, "1000 eV": 1.55}, "its_peak": {"eV": 50, "Å²": 7.92}, "BEB_rate_coefficient_for_Maxwellian_electrons_m³_per_s": {"kT = 2 eV": 5.3e-16, "kT = 3 eV": 3.6e-15, "kT = 5 eV": 1.9e-14, "kT = 10 eV": 7.6e-14}, "agreement": "Its first level, at 8.54 eV, is 4% above ωB97M-V's vertical ionisation energy without its spin–orbit shift. Its peak is 2% above that on Hartree–Fock's levels, and its rate at kT = 3 eV is 4% below theirs."}, "in_ωB97M-V": {"dipole_moment_D": 0.84, "mean_polarisability_Å³": 9.2}, "atoms_in_ωB97X-D3(BJ)_Å": "Be 0.000 0.000 0.000; I 0.020 0.755 2.049", "run_times": ["ωB97X-D3(BJ) relaxations of a neutral species, with its vibrations, and its single points in four functionals and with spin–orbit coupling, and its ions at that structure, its Hartree–Fock orbitals and its dipole in small fields, in PySCF (2 atoms): 101 s on 4 vCPUs (AMD EPYC).", "ωB97X-D3(BJ) single points of a neutral and its cation, with the neutral's Hartree–Fock orbitals and G0W0 levels, in PySCF (2 atoms): 11 s on 4 vCPUs (AMD EPYC)."]}